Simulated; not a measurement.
{"formula": "Sr2Pd3Au", "space_group": "R-3m", "property": "optical response and colour of a metal", "method": {"name": "r²SCAN", "program": "dft", "known_error": "In our tests on 21 metals, its reflectance near 633 nm missed the measured one by 4 percentage points in the median, but by 19 to 28 in copper, TiN and AuAl₂, and in an earlier test by 38 in VN."}, "notes": ["The spectrum is that of independent particles, without local fields or spin–orbit coupling. The free electrons' damping isn't calculated, but taken as 0.1 eV. The transitions between bands are smeared by 0.1 eV, and their lifetimes, which would smooth peaks and dips, are left out.", "A reflectance is a flat surface's at normal incidence, and the colour is that of its mirror reflection in daylight. They and ε are means over polarisations. The film is free-standing and has that mean ε, and the sunlight is AM1.5G. The sphere is far smaller than the wavelength, and a value for a range is a mean over photon energy.", "The lowest plasmon is taken as the first energy at which ε₁ rises through zero with an ε₂ under 2, or under 5 if that zero is sharp. The strongest peak of energy loss can lie far higher."], "structure": {"cell": {"a": 5.645, "c": 13.58}, "sites": [["Sr", "6c", 0, 0, 0.3751], ["Pd", "9d", 0.5, 0, 0.5], ["Au", "3a", 0, 0, 0]], "relaxed_in": "r²SCAN", "starting_structure": "a calculated one from the Alexandria database"}, "values": {"unscreened_plasma_energy_of_free_electrons_eV": 3.95, "least_unscreened_plasma_energy_over_polarisations_eV": 3.58, "polarisation_of_plasmon_and_onset": "along c", "lowest_plasmon_eV": 7.55, "interband_onset_eV": null, "reflectance_percent": {"450 nm": 49, "550 nm": 59, "633 nm": 58, "650 nm": 57}, "permittivity_at_633_nm": {"ε1": -2.8, "ε2": 23}, "interband_ε2": {"0.5 eV": 21, "0.75 eV": 25, "1 eV": 31, "1.25 eV": 27, "1.5 eV": 18, "2 eV": 22, "3 eV": 9.7, "5 eV": 5.2}, "plasmonic_quality_−ε1/ε2_at_633_nm": 0.12, "colour_CIELAB": {"L*": 81, "a*": -3, "b*": 8, "C*": 9}, "sunlight_absorbed_by_an_opaque_piece_percent": 44, "daylight_through_a_10_nm_film_percent": 26, "width_of_hyperbolic_range_eV": 0.0, "absorption_of_a_small_sphere_in_water_um2_per_um3": {"400 to 700 nm": 21, "700 to 1350 nm": 6.0}, "mean_interband_ε2_from_800_to_2500_nm": 26}, "ground_state": {"method": "r²SCAN", "program": "dft", "energy_above_hull_meV_per_atom": 0, "magnetic_order": "none"}, "notes_on_the_results": {"notes": ["The free electrons' plasma energy is 3.95 eV (3.6 across c and 4.6 along c). The plasmon is given for light polarised along c, where the crystal conducts best. That polarisation's ε₁ first rises through zero at 1.51 eV, but with an ε₂ of 14 that is too damped to count as a plasmon. The lowest zero that is sharp, or has little loss, is the plasmon at 7.55 eV. By axis, the lowest plasmons are: none under 8 eV (a zero at 0.63 eV is too damped) across c and 7.55 eV (a zero at 1.51 eV is too damped) along c.", "Up to 8 eV, the mean ε₂ of the transitions between bands has local peaks of 31 at 1.0 eV and 24 at 1.9 eV. For light polarised along c, the ε₂ of the transitions between bands is already over 1 at 0.3 eV, the lowest energy that is looked at, so no onset is given. A clear window, in which it stays under 1 just above the plasmon, is looked for only where the plasmon lies under 5 eV.", "The absorption of a small sphere of it in water has no strong, clear peak between 0.5 and 5 eV, but rises to 86 μm² per μm³ by 5 eV. The sphere's plasmon needs ε₁ near −3.5 and a small ε₂.", "From 6.78 eV to 7.55 eV, ε₁ is negative for one polarisation and positive for another, and that is the widest of several such stretches. But to count as hyperbolic it has to be larger in size than ε₂ in both, and no such range is 0.05 eV wide. Within that stretch it comes nearest at 7.38 eV, where ε is 0.77 + 2.8i across c and −0.39 + 1.4i along c."]}, "run_times": {"this_property": ["r²SCAN single point with independent-particle optics (6 atoms, 8×8×8 k-mesh, 109 bands, k·p interpolation between the k-points): 64 s on 4 vCPUs (AMD EPYC)."]}}